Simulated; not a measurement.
{"formula": "RbLiRuCl6", "space_group": "P312", "property": "refractive index and optical absorption", "method": {"name": "r²SCAN+rVV10 by independent particles, moved to HSE06's gap, without excitons, local fields, phonons or spin–orbit coupling", "program": "dft", "known_error": "We have no test on magnets, and in our tests on 54 other crystals with direct gaps over 1.2 eV, it missed the refractive index measured below the gap by 3% on average."}, "notes": ["The onsets share the error of HSE06's gap. In our one test on a magnet of a 4d or 5d metal HSE06's gap was about 2 eV wider than the measured one, and in 44 magnetic insulators of 3d metals it missed by 0.7 eV on average.", "Coordinates of k are in the reciprocal axes of the conventional cell.", "The remaining notes are on the crystal's structure and ground state.", "Without a U, the gap in r²SCAN+rVV10 of a compound with moments on an open d shell can be several times too narrow.", "r²SCAN+rVV10 can choose the wrong magnetic order, or give one to a crystal that really has none."], "caution": "Some of these results are doubtful; see the notes after them.", "values": {"refractive_index_at_long_wavelengths": 1.91, "electronic_permittivity": 3.63, "refractive_index_at_589_nm": 1.6, "refractive_index_at_589_nm_by_polarisation": {"across c": 1.43, "along c": 1.91}, "birefringence_at_long_wavelengths": 0.084, "birefringence_at_589_nm": 0.477, "abbe_number": null, "onset_of_direct_absorption_at_1_per_μm_eV": 1.77, "onset_above_band_gap_eV": 0.04, "onset_of_direct_absorption_at_10_per_μm_eV": 1.84, "direct_absorption_at_589_nm_per_μm": 3.1, "efficiency_of_an_ideal_solar_cell_0.5_μm_thick_by_direct_absorption_percent": 13.6}, "structure": {"cell": {"a": 6.294, "c": 7.239}, "sites": [["Rb", "1a", 0, 0, 0], ["Li", "1d", "1/3", "2/3", 0.5], ["Ru", "1f", "2/3", "1/3", 0.5], ["Cl", "6l", 0.3763, 0.0202, 0.6871]], "relaxed_in": "r²SCAN+rVV10", "starting_structure": "a calculated one from the Alexandria database"}, "ground_state": {"method": "r²SCAN+rVV10", "program": "dft", "energy_above_hull_meV_per_atom": 63, "magnetic_order": "ferromagnetic", "kind_of_order_is_decided_in_this_method": false}, "notes_on_the_results": {"notes": ["Every transition is moved up by 1.39 eV, which makes the least direct gap 1.77 eV, as in HSE06. The band gap in HSE06 is 1.73 eV, and without phonons nothing is absorbed between the two.", "The transition across r²SCAN+rVV10's least direct gap, at a point near k = (0.33, 0.33, 0.4), is weak: its Kane energy 2|p|²/m is 0.02 eV, as a mean over polarisations (0.03 across c and 0.00 along c). No transition at that point up to 3.0 eV higher has a mean Kane energy of 1 eV. But absorption is strong just above that gap, so the transition across the least direct gap doesn't describe the edge.", "Some polarisation reaches 1 per μm at 1.77 eV, and at 1.86 eV all of them do, a spread of 0.09 eV. By axis, it is first reached at 1.77 eV across c and 1.86 eV along c.", "Up to 9 eV, the mean ε₂, smoothed by 0.1 eV, has 5 peaks, of which the lowest in energy and the most prominent are 1.9 at 1.9 eV, 3.2 at 3.9 eV, 3.9 at 5.5 eV and 4.8 at 7.2 eV.", "Light of 589 nm lies above the direct gap, so the index there is the real part of a complex one, which we haven't tested and which can change fast with the wavelength. The mean index doesn't rise from 656 nm to 486, where it is 2.12 and 1.93, so it has no Abbe number.", "Sunlight (AM1.5G) offers 21.5 mA/cm² above the band gap of 1.73 eV, of which a film 500 nm thick on a mirror, with no reflection at its front, absorbs 10.5. With only the radiative loss of a perfect absorber with that gap, a film's efficiency would be 13.6%. That is as uncertain as the absorption near the edge.", "The shift exceeds the gap that it corrects, so the strength of the absorption near the edge is uncertain. Where that absorption is strong, the index is uncertain too, even at long wavelengths. In a magnet one shift for all transitions is crude, and those within an ion's own shell, which colour many such crystals, are missing.", "The remaining notes are on the crystal's structure and ground state.", "The magnetic order is undecided, since the lowest states are too close to rank with confidence.", "The ground state leaves out spin–orbit coupling, which is strong on Ru, and can change or remove the moments, and with them the order and any gap."]}, "run_times": {"this_property": ["HSE06 single point with band energies (9 atoms, 48 k-points, bands at 6 k-points, spin-polarised): 77 s on 16 vCPUs (AMD EPYC).", "r²SCAN+rVV10 single point with independent-particle optics (9 atoms, 192 k-points, 86 bands, k·p interpolation between the k-points, spin-polarised): 74 s on 4 vCPUs (Intel Xeon).", "r²SCAN+rVV10 single point with independent-particle optics (9 atoms, 192 k-points, 1 k-point for the optics, 18 empty bands, spin-polarised): 41 s on 16 vCPUs (Intel Xeon).", "Together these used 36 vCPU-minutes."]}}